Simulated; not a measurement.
{"formula": "BaV2O6·H2O", "space_group": "P2_12_12_1", "property": "the elastic constants, and the bulk, shear and Young's moduli", "method": {"name": "small strains, starting from the crystal as relaxed in AM05", "program": "VASP 6.6.1", "run_in": "AM05", "as_run": ["VASP strained the relaxed crystal, in AM05."], "by_quantity": ["bulk modulus: AM05, Hill's mean"], "in_general": "The cell is strained slightly along each independent direction, its atoms are relaxed, and the elastic constants are read from the stresses, in the ground state's own method and magnetic order. The moduli are Hill's means for a dense polycrystal at 0 K. They say how a perfect crystal gives at first, and nothing of when it yields or breaks. Our DFT code, VASP or ABINIT gives the forces and stresses, and our own scripts fit the constants to them. Outside our DFT code they also relax the atoms, and they correct VASP's stress for its cutoff."}, "notes": ["VASP strained the relaxed crystal, in AM05."], "values": {"bulk_modulus_in_GPa": 25, "shear_modulus_in_GPa": 15, "Young's_modulus_in_GPa": 38}, "structure": {"cell": {"a": 7.383, "b": 8.987, "c": 10.12}, "sites": [["Ba", "4a", 0.2223, 0.1152, 0.4691], ["V", "4a", 0.021, 0.7768, 0.6769], ["V", "4a", 0.2025, 0.5043, 0.4841], ["O", "4a", 0.0005, 0.2411, 0.6642], ["O", "4a", 0.0526, 0.604, 0.5907], ["O", "4a", 0.0725, 0.3889, 0.3968], ["O", "4a", 0.0919, 0.8719, 0.3429], ["O", "4a", 0.1555, 0.6014, 0.065], ["O", "4a", 0.1828, 0.3674, 0.8792], ["O", "4a", 0.1952, 0.8877, 0.6613], ["H", "4a", 0.0231, 0.8808, 0.259], ["H", "4a", 0.1541, 0.7751, 0.3404]], "relaxed_in": "AM05", "starting_structure": "one from the Crystallography Open Database (Avtamonova et al., Izvestiya Akademii Nauk SSSR, Neorganicheskie Materialy, 1988), to which we added H by geometry"}, "notes_on_the_results": {"notes": ["Elastic constants in GPa (atoms relaxed under strains of about 1%, x along a and y in the plane of a and b): C₁₁ = 53.2, C₁₂ = 21.1, C₁₃ = 15.1, C₂₂ = 65.9, C₂₃ = 13.7, C₃₃ = 25.0, C₄₄ = 11.0, C₅₅ = 16.0, C₆₆ = 23.2.", "A polycrystal, by Hill's mean: bulk modulus 24.5 GPa, shear modulus 15.2 GPa, Young's modulus 37.9 GPa, Poisson's ratio 0.24."]}, "run_times": {"this_calculation": ["The learned potential PET-OMat, finite-difference Hessian to precondition DFT's relaxation, 7 runs (48 atoms): 17 to 30 s each on 4 vCPUs (AMD EPYC), summing to 3.3 min.", "VASP, AM05 relaxation in a fixed cell for the elastic constants, 7 runs (48 atoms, 36 k-points): from 27 min (2 steps) to 2.8 h (10 steps) on 32 vCPUs, summing to 13 h.", "Together these used 421 vCPU-hours."]}}